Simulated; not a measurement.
{"formula": "MgCd2O3", "space_group": "Cc", "property": "shifts of the vibrations at Γ with pressure", "method": {"name": "harmonic modes at Γ, from force constants by perturbation theory in r²SCAN, in cells with 2% less and more volume, with the shape and atoms relaxed", "program": "The DFT code, with our own scripts for the modes and their slopes", "known_error": "In our tests on 14 insulators without moments, half of 62 measured slopes, all under 10 cm⁻¹ per GPa, were met within 0.4, and nine in ten within 1.1."}, "notes": ["A Grüneisen parameter is −d ln ν/d ln V, and a slope is that times the frequency over the bulk modulus, both at zero pressure and 0 K.", "In our tests, two codes' Grüneisen parameters differed by up to 0.15 for lines above 170 cm⁻¹, and mostly by up to 0.4 for those from 90 to 150, and none under 90 was compared. For a line near 90 cm⁻¹ that pressure softens fast, they were −5.9 and −4.4.", "Polar modes are taken at their transverse frequencies.", "The cell's angles change too, so the axes' changes needn't add up to the volume's.", "The remaining notes are on the crystal's structure and ground state.", "The gap of an oxide of Zn, Cd, In or tetravalent Sn in r²SCAN is often half the real one."], "caution": "The crystal's structure or ground state is in some doubt; see the notes after the results.", "structure": {"cell": {"a": 5.968, "b": 10.457, "c": 5.924, "beta": 108.53}, "sites": [["Mg", "4a", 0, 0.0795, 0], ["Cd", "4a", 0.0026, 0.2433, 0.4986], ["Cd", "4a", 0.4964, 0.0841, 0.4985], ["O", "4a", 0.1088, 0.0676, 0.3522], ["O", "4a", 0.1174, 0.2349, 0.8893], ["O", "4a", 0.1526, 0.4147, 0.3887]], "relaxed_in": "r²SCAN", "starting_structure": "a calculated one from the Alexandria database"}, "values": {"highest_mode_slope_cm-1_per_GPa": 9.6, "highest_mode_gruneisen_parameter": 2.03, "least_gruneisen_parameter_of_modes_from_50_cm-1": -2.8, "modes": [{"frequency_cm-1": 59, "symmetry": "A″", "allowed_in": "Raman and infrared", "gruneisen_parameter": -2.8, "slope_cm-1_per_GPa": -1.5, "kinetic_energy_and_motion": "Cd 87%"}, {"frequency_cm-1": 65, "symmetry": "A′", "allowed_in": "Raman and infrared", "gruneisen_parameter": -1.8, "slope_cm-1_per_GPa": -1.0, "kinetic_energy_and_motion": "Cd 85%"}, {"frequency_cm-1": 73, "symmetry": "A′", "allowed_in": "Raman and infrared", "gruneisen_parameter": -1.9, "slope_cm-1_per_GPa": -1.2, "kinetic_energy_and_motion": "Cd 89%"}, {"frequency_cm-1": 81, "symmetry": "A″", "allowed_in": "Raman and infrared", "gruneisen_parameter": -1.5, "slope_cm-1_per_GPa": -1.1, "kinetic_energy_and_motion": "Cd 90%"}, {"frequency_cm-1": 106, "symmetry": "A″", "allowed_in": "Raman and infrared", "gruneisen_parameter": -0.6, "slope_cm-1_per_GPa": -0.6, "kinetic_energy_and_motion": "Cd 84%"}, {"frequency_cm-1": 108, "symmetry": "A′", "allowed_in": "Raman and infrared", "gruneisen_parameter": -0.6, "slope_cm-1_per_GPa": -0.6, "kinetic_energy_and_motion": "Cd 83%"}, {"frequency_cm-1": 124, "symmetry": "A′", "allowed_in": "Raman and infrared", "gruneisen_parameter": 0.2, "slope_cm-1_per_GPa": 0.2, "kinetic_energy_and_motion": "Cd 90%"}, {"frequency_cm-1": 132, "symmetry": "A″", "allowed_in": "Raman and infrared", "gruneisen_parameter": 0.2, "slope_cm-1_per_GPa": 0.2, "kinetic_energy_and_motion": "Cd 90%"}, {"frequency_cm-1": 142, "symmetry": "A″", "allowed_in": "Raman and infrared", "gruneisen_parameter": 0.1, "slope_cm-1_per_GPa": 0.1, "kinetic_energy_and_motion": "Cd 89%"}, {"frequency_cm-1": 191, "symmetry": "A′", "allowed_in": "Raman and infrared", "gruneisen_parameter": 0.21, "slope_cm-1_per_GPa": 0.3, "kinetic_energy_and_motion": "Mg 44%, Cd 28%, O 28%"}, {"frequency_cm-1": 242, "symmetry": "A″", "allowed_in": "Raman and infrared", "gruneisen_parameter": 1.01, "slope_cm-1_per_GPa": 2.2, "kinetic_energy_and_motion": "Mg 42%, O 30%, Cd 28%"}, {"frequency_cm-1": 263, "symmetry": "A′", "allowed_in": "Raman and infrared", "gruneisen_parameter": 1.27, "slope_cm-1_per_GPa": 3.0, "kinetic_energy_and_motion": "Mg 38%, O 33%, Cd 29%"}, {"frequency_cm-1": 271, "symmetry": "A″", "allowed_in": "Raman and infrared", "gruneisen_parameter": 0.69, "slope_cm-1_per_GPa": 1.7, "kinetic_energy_and_motion": "Mg 51%, O 28%, Cd 21%"}, {"frequency_cm-1": 293, "symmetry": "A′", "allowed_in": "Raman and infrared", "gruneisen_parameter": 1.03, "slope_cm-1_per_GPa": 2.7, "kinetic_energy_and_motion": "Mg 53%, O 31%, Cd 16%"}, {"frequency_cm-1": 341, "symmetry": "A″", "allowed_in": "Raman and infrared", "gruneisen_parameter": 1.05, "slope_cm-1_per_GPa": 3.2, "kinetic_energy_and_motion": "Mg 48%, O 39%"}, {"frequency_cm-1": 360, "symmetry": "A′", "allowed_in": "Raman and infrared", "gruneisen_parameter": 1.25, "slope_cm-1_per_GPa": 4.0, "kinetic_energy_and_motion": "O 88%"}, {"frequency_cm-1": 374, "symmetry": "A″", "allowed_in": "Raman and infrared", "gruneisen_parameter": 1.4, "slope_cm-1_per_GPa": 4.7, "kinetic_energy_and_motion": "O 89%"}, {"frequency_cm-1": 377, "symmetry": "A′", "allowed_in": "Raman and infrared", "gruneisen_parameter": 1.49, "slope_cm-1_per_GPa": 5.0, "kinetic_energy_and_motion": "O 88%"}, {"frequency_cm-1": 399, "symmetry": "A′", "allowed_in": "Raman and infrared", "gruneisen_parameter": 1.32, "slope_cm-1_per_GPa": 4.7, "kinetic_energy_and_motion": "O 85%"}, {"frequency_cm-1": 400, "symmetry": "A″", "allowed_in": "Raman and infrared", "gruneisen_parameter": 1.45, "slope_cm-1_per_GPa": 5.2, "kinetic_energy_and_motion": "O 77%, Mg 17%"}, {"frequency_cm-1": 411, "symmetry": "A″", "allowed_in": "Raman and infrared", "gruneisen_parameter": 1.41, "slope_cm-1_per_GPa": 5.2, "kinetic_energy_and_motion": "O 89%"}, {"frequency_cm-1": 417, "symmetry": "A′", "allowed_in": "Raman and infrared", "gruneisen_parameter": 1.27, "slope_cm-1_per_GPa": 4.8, "kinetic_energy_and_motion": "O 84%"}, {"frequency_cm-1": 448, "symmetry": "A″", "allowed_in": "Raman and infrared", "gruneisen_parameter": 1.15, "slope_cm-1_per_GPa": 4.6, "kinetic_energy_and_motion": "O 95%"}, {"frequency_cm-1": 450, "symmetry": "A′", "allowed_in": "Raman and infrared", "gruneisen_parameter": 1.31, "slope_cm-1_per_GPa": 5.3, "kinetic_energy_and_motion": "O 98%"}, {"frequency_cm-1": 456, "symmetry": "A″", "allowed_in": "Raman and infrared", "gruneisen_parameter": 1.36, "slope_cm-1_per_GPa": 5.5, "kinetic_energy_and_motion": "O 84%"}, {"frequency_cm-1": 463, "symmetry": "A′", "allowed_in": "Raman and infrared", "gruneisen_parameter": 1.7, "slope_cm-1_per_GPa": 7.0, "kinetic_energy_and_motion": "O 80%, Mg 19%"}, {"frequency_cm-1": 489, "symmetry": "A″", "allowed_in": "Raman and infrared", "gruneisen_parameter": 1.66, "slope_cm-1_per_GPa": 7.2, "kinetic_energy_and_motion": "O 79%, Mg 21%; stretches Mg–O"}, {"frequency_cm-1": 511, "symmetry": "A″", "allowed_in": "Raman and infrared", "gruneisen_parameter": 1.56, "slope_cm-1_per_GPa": 7.2, "kinetic_energy_and_motion": "O 88%; stretches Mg–O"}, {"frequency_cm-1": 517, "symmetry": "A′", "allowed_in": "Raman and infrared", "gruneisen_parameter": 1.92, "slope_cm-1_per_GPa": 8.9, "kinetic_energy_and_motion": "O 72%, Mg 27%; stretches Mg–O"}, {"frequency_cm-1": 520, "symmetry": "A″", "allowed_in": "Raman and infrared", "gruneisen_parameter": 1.93, "slope_cm-1_per_GPa": 9.0, "kinetic_energy_and_motion": "O 78%, Mg 22%; stretches Mg–O"}, {"frequency_cm-1": 525, "symmetry": "A′", "allowed_in": "Raman and infrared", "gruneisen_parameter": 1.86, "slope_cm-1_per_GPa": 8.7, "kinetic_energy_and_motion": "O 76%, Mg 24%; stretches Mg–O"}, {"frequency_cm-1": 529, "symmetry": "A″", "allowed_in": "Raman and infrared", "gruneisen_parameter": 2.0, "slope_cm-1_per_GPa": 9.5, "kinetic_energy_and_motion": "O 68%, Mg 31%; stretches Mg–O"}, {"frequency_cm-1": 530, "symmetry": "A′", "allowed_in": "Raman and infrared", "gruneisen_parameter": 2.03, "slope_cm-1_per_GPa": 9.6, "kinetic_energy_and_motion": "O 68%, Mg 32%; stretches Mg–O"}], "bulk_modulus_GPa": 112, "percent_change_of_axes_for_1_percent_of_volume": {"a": 0.38, "b": 0.25, "c": 0.42}}, "ground_state": {"method": "r²SCAN", "program": "dft", "energy_above_hull_meV_per_atom": 108, "magnetic_order": "none"}, "notes_on_the_results": {"notes": ["A separate calculation of its harmonic spectrum, by frozen waves, found no imaginary mode at its own wavevectors.", "The remaining notes are on the crystal's structure and ground state.", "Another structure of this formula, one from Alexandria in space group Cmc2_1, lies 23 meV per atom below the crystal."]}, "run_times": {"this_property": ["r²SCAN relaxation in a fixed cell, 9 runs (12 atoms, 240 k-points): from 15 s (2 steps) to 29 s (4 steps) on 16 vCPUs (AMD EPYC), summing to 3.2 min.", "r²SCAN DFPT Γ-point phonons with their ground state, 4 runs (12 atoms): from 56 s (135 k-points) to 4.2 min (525 k-points) on 16 vCPUs (Intel Xeon), summing to 11 min.", "Together these used 3.9 vCPU-hours."]}}